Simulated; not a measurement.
{"formula": "MnBO3", "space_group": "R-3", "property": "refractive index and optical absorption", "method": {"name": "r²SCAN+U by independent particles, moved to HSE06's gap, without excitons, local fields, phonons or spin–orbit coupling", "program": "dft", "known_error": "We have no test on magnets, and in our tests on 54 other crystals with direct gaps over 1.2 eV, it missed the refractive index measured below the gap by 3% on average."}, "notes": ["In a magnet one shift for all transitions is crude, and those within an ion's own shell, which colour many such crystals, are missing.", "The onsets share the error of HSE06's gap. In our tests on 44 magnetic insulators of 3d metals, HSE06 missed the measured gap, mostly an edge of absorption, by 0.7 eV on average, and was usually too wide.", "Coordinates of k are in the reciprocal axes of the conventional cell.", "The remaining notes are on the crystal's structure and ground state.", "In our tests on oxides of divalent Mn or Ni, the gap in r²SCAN with a U was mostly too narrow, by up to 1.8 eV.", "r²SCAN+U can choose the wrong magnetic order, or give one to a crystal that really has none."], "values": {"refractive_index_at_long_wavelengths": 2.54, "electronic_permittivity": 6.46, "refractive_index_at_589_nm": 2.8, "refractive_index_at_589_nm_by_polarisation": {"across c": 2.54, "along c": 3.28}, "birefringence_at_long_wavelengths": 0.11, "birefringence_at_589_nm": 0.738, "abbe_number": null, "onset_of_direct_absorption_at_1_per_μm_eV": 1.8, "onset_above_band_gap_eV": 0.05, "onset_of_direct_absorption_at_10_per_μm_eV": 1.89, "direct_absorption_at_589_nm_per_μm": 61, "efficiency_of_an_ideal_solar_cell_0.5_μm_thick_by_direct_absorption_percent": 26.0}, "structure": {"cell": {"a": 4.635, "c": 14.778}, "sites": [["Mn", "3a", 0, 0, 0], ["Mn", "3b", 0, 0, 0.5], ["B", "6c", 0, 0, 0.2407], ["O", "18f", 0.0238, 0.308, 0.2434]], "relaxed_in": "r²SCAN+U (U = 1.7 eV on Mn)", "starting_structure": "a calculated one from the Open Quantum Materials Database"}, "ground_state": {"method": "r²SCAN+U", "program": "dft", "energy_above_hull_meV_per_atom": 14, "magnetic_order": "ferromagnetic"}, "notes_on_the_results": {"notes": ["Every transition is moved up by 0.81 eV, which makes the least direct gap 1.79 eV, as in HSE06. The band gap in HSE06 is 1.74 eV, and without phonons nothing is absorbed between the two.", "The transition across r²SCAN+U's least direct gap, at the zone-boundary point k = (0.5, 0, 0.5), is weak: its Kane energy 2|p|²/m is 0.41 eV, as a mean over polarisations (0.15 across c and 0.94 along c). No transition at that point up to 3.0 eV higher has a mean Kane energy of 1 eV. But absorption is strong just above that gap, so the transition across the least direct gap doesn't describe the edge.", "The polarisations' onsets lie close together: their spread, from where one reaches 1 per μm to where all do, is 0.04 eV.", "Up to 9 eV, the mean ε₂, smoothed by 0.1 eV, has peaks of 16 at 2.0 eV, 2.6 at 3.3 eV, 3.3 at 5.7 eV and 2.4 at 7.7 eV.", "Light of 589 nm lies above the direct gap, so the index there is the real part of a complex one, which we haven't tested and which can change fast with the wavelength. The mean index doesn't rise from 656 nm to 486, where it is 4.71 and 1.01, so it has no Abbe number.", "Sunlight (AM1.5G) offers 21.3 mA/cm² above the band gap of 1.74 eV, of which a film 500 nm thick on a mirror, with no reflection at its front, absorbs 19.6. With only the radiative loss of a perfect absorber with that gap, a film's efficiency would be 26.0%.", "The remaining notes are on the crystal's structure and ground state.", "The crystal lies 14 meV per atom above another structure of this formula, one from the Materials Project in space group C2/c."]}, "run_times": {"this_property": ["HSE06 single point with band energies (10 atoms, 81 k-points, bands at 6 k-points, spin-polarised): 19 s on 16 vCPUs (AMD EPYC).", "r²SCAN+U single point with independent-particle optics (10 atoms, 8×8×8 k-mesh, 74 bands, k·p interpolation between the k-points, spin-polarised): 20 s on 16 vCPUs (AMD EPYC).", "r²SCAN+U single point with independent-particle optics (10 atoms, 8×8×8 k-mesh, 1 k-point for the optics, 23 empty bands, spin-polarised): 16 s on 16 vCPUs (AMD EPYC).", "Together these used 15 vCPU-minutes."]}}